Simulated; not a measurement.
{"formula": "C3H13CaO11P", "space_group": "P2_1", "property": "relaxed structure and formation energy", "method": {"name": "r²SCAN+rVV10", "program": "dft", "known_error": "On molecular and organic crystals with hydrogen in our tests, none with a Hubbard U, it put 14 formation energies 0.1 eV per atom below their measured enthalpies, and made volumes 5% too small, on average. Its competing phases and elements may have used any of our builds. Put on one zero, their energies agreed within 0.13 meV per atom in nine of ten, but about one magnetic run in fifty ended in another state."}, "notes": ["The hull is built from a list of measured and predicted phases of these elements, in the same method. Most of those were relaxed by a learned potential and then loosely by DFT, which in a few left the potential's cell as it was.", "The formation energy leaves out zero-point energy, which matters with so much hydrogen.", "An organic compound can lie far above the hull and still keep, since its bonds change only over high barriers.", "The groups are judged by their atoms' distances, and leave out bonds to metals.", "A label such as H1 counts that element's sites, in the structure's order.", "Our list of phases has no other structure of this formula, so none was compared.", "The gap in r²SCAN+rVV10 is typically 20 to 30% too narrow, by our tests."], "values": {"formation_energy_eV_per_atom": -1.297, "energy_above_hull_meV_per_atom": 74, "cohesive_energy_eV_per_atom": 4.42, "band_gap_eV": 5.39, "gap_is_direct": false, "least_direct_gap_eV": 5.57, "density_g_per_cm3": 1.89, "volume_Å3_per_atom": 8.99, "magnetic_order": "none", "covalent_groups_of_non_metals_per_formula_unit": {"H2O": 4, "C3H5O7P": 1}, "dimensions_of_bonding": 1, "is_polar": true, "nearest_neighbours_Å": {"H–O": 0.97, "H–C": 1.09, "C–O": 1.26, "P–O": 1.49, "Ca–O": 2.26}, "neighbours": {"Ca": "7 O at 2.26 to 2.47 Å [1 more O at 3.29 Å]", "H1 and H5": "1 O at 0.97 to 0.98 Å, facing 1 O at 1.79 to 1.98 Å (O–H···O 155 to 166°)", "H2, H4, H6, H7, H8, H10 and H13": "1 O at 0.98 to 1.01 Å, facing 1 O at 1.60 to 1.75 Å (O–H···O 165 to 178°)", "H3": "1 O at 0.97 Å, facing 1 O at 2.04 Å (O–H···O 154°)", "H9, H11 and H12": "1 C at 1.09 to 1.10 Å", "C1": "2 O at 1.26 Å (126° apart) and 1 C at 1.53 Å", "C2": "2 H at 1.09 Å (110° apart), 1 O at 1.43 Å and 1 C at 1.52 Å (O–C–C 108°)", "C3": "1 H at 1.10 Å, 1 O at 1.41 Å and 2 C at 1.52 and 1.53 Å", "P": "4 O at 1.49 to 1.60 Å", "O1, O2, O3 and O11": "2 H at 0.97 to 0.99 Å (103 to 106° apart) and 1 Ca at 2.38 to 2.47 Å", "O4": "1 C at 1.26 Å", "O5": "1 H at 1.01 Å and 1 P at 1.59 Å", "O6": "1 H at 1.00 Å, 1 C at 1.41 Å and 1 Ca at 2.43 Å", "O7": "1 C at 1.26 Å and 1 Ca at 2.44 Å", "O8": "1 C at 1.43 Å and 1 P at 1.60 Å (C–O–P 118°)", "O9": "1 P at 1.49 Å and 1 Ca at 2.26 Å", "O10": "1 P at 1.51 Å"}, "lowest_mixture_of_other_formulas": [{"formula": "CaCO3·6H2O", "space_group": "C2/c", "share_of_atoms": 0.397, "formation_energy_eV_per_atom": -1.38, "structure_is_from": "the Materials Project"}, {"formula": "H2O", "space_group": "R-3", "share_of_atoms": 0.259, "formation_energy_eV_per_atom": -1.067, "structure_is_from": "the Materials Project"}, {"formula": "CaH4P2O8", "space_group": "P-1", "share_of_atoms": 0.259, "formation_energy_eV_per_atom": -2.12, "structure_is_from": "the Materials Project"}, {"formula": "C", "share_of_atoms": 0.086}], "energy_above_that_mixture_meV_per_atom": 74}, "measured": ["Measured at 85 K: a = 5.751 Å, b = 7.718 Å, c = 12.469 Å and β = 102.76° (Jerzykiewicz and Lis, Acta Crystallographica C, 1997; COD 2006516). The relaxed volume is 3.4% smaller. In the measured cell, the relaxed fractional coordinates put every atom but H within 0.09 Å of its measured place, and every H within 0.24 Å. A measured place of H is often rough, above all where it was found with X-rays, which hardly see H and put it too near the atom that it is bonded to.", "Measured: volume 9.31 Å³/atom (85 K, diffraction)."], "structure": {"cell": {"a": 5.695, "b": 7.644, "c": 12.307, "beta": 103.21}, "sites": [["Ca", "2a", 0.2468, 0.0012, 0.2205], ["H", "2a", 0.0641, 0.8261, 0.8083], ["H", "2a", 0.0606, 0.8107, 0.397], ["H", "2a", 0.0536, 0.803, 0.0003], ["H", "2a", 0.1488, 0.4184, 0.6755], ["H", "2a", 0.1403, 0.4389, 0.9937], ["H", "2a", 0.1004, 0.1892, 0.4208], ["H", "2a", 0.1323, 0.1551, 0.7335], ["H", "2a", 0.2371, 0.6759, 0.8581], ["H", "2a", 0.251, 0.5082, 0.3911], ["H", "2a", 0.4275, 0.2624, 0.0801], ["H", "2a", 0.4265, 0.0221, 0.5848], ["H", "2a", 0.4648, 0.2879, 0.5262], ["H", "2a", 0.4681, 0.081, 0.0258], ["C", "2a", 0.3307, 0.6795, 0.585], ["C", "2a", 0.4146, 0.4433, 0.3796], ["C", "2a", 0.4421, 0.2658, 0.4362], ["P", "2a", 0.4939, 0.0597, 0.8058], ["O", "2a", 0.0018, 0.8818, 0.0521], ["O", "2a", 0.016, 0.3371, 0.6817], ["O", "2a", 0.0673, 0.7138, 0.8457], ["O", "2a", 0.131, 0.7395, 0.5323], ["O", "2a", 0.2108, 0.0403, 0.7614], ["O", "2a", 0.2456, 0.1546, 0.3929], ["O", "2a", 0.3599, 0.5585, 0.6558], ["O", "2a", 0.394, 0.4157, 0.2626], ["O", "2a", 0.4319, 0.7394, 0.2188], ["O", "2a", 0.434, 0.4907, 0.0764], ["O", "2a", 0.4557, 0.1373, 0.0968]], "relaxed_in": "r²SCAN+rVV10", "before_relaxation": {"source": "a measured one from the Crystallography Open Database", "space_group": "P2_1", "cell": {"a": 5.751, "b": 7.718, "c": 12.469, "beta": 102.76}, "sites": [["Ca", "2a", 0.2496, 0, 0.2227], ["H", "2a", 0.055, 0.796, 0.808], ["H", "2a", 0.055, 0.826, 0.392], ["H", "2a", 0.059, 0.81, 0.019], ["H", "2a", 0.109, 0.416, 0.667], ["H", "2a", 0.116, 0.421, 0.982], ["H", "2a", 0.138, 0.193, 0.416], ["H", "2a", 0.14, 0.137, 0.744], ["H", "2a", 0.205, 0.68, 0.856], ["H", "2a", 0.283, 0.501, 0.391], ["H", "2a", 0.424, 0.245, 0.095], ["H", "2a", 0.432, 0.011, 0.5876], ["H", "2a", 0.46, 0.288, 0.5117], ["H", "2a", 0.462, 0.087, 0.036], ["C", "2a", 0.334, 0.6785, 0.586], ["C", "2a", 0.421, 0.4449, 0.3782], ["C", "2a", 0.4422, 0.2684, 0.4338], ["P", "2a", 0.4983, 0.0606, 0.8076], ["O", "2a", 0.0013, 0.8818, 0.0575], ["O", "2a", 0.0144, 0.3398, 0.68], ["O", "2a", 0.061, 0.7111, 0.8413], ["O", "2a", 0.1358, 0.735, 0.5335], ["O", "2a", 0.2176, 0.0449, 0.768], ["O", "2a", 0.2449, 0.1606, 0.3901], ["O", "2a", 0.364, 0.5568, 0.6552], ["O", "2a", 0.4008, 0.4163, 0.2625], ["O", "2a", 0.4254, 0.7373, 0.2181], ["O", "2a", 0.4267, 0.4923, 0.0769], ["O", "2a", 0.4531, 0.1346, 0.0972]]}}, "notes_on_the_results": {"notes": ["DFT reaches this structure both by itself and after a learned potential has taken the relaxation's first steps. No distortion of lower symmetry was looked for, except any that an order of spins or orbitals brings, so the crystal may be unstable against one.", "Through its 7 O, Ca shares a corner with 1 P. Through its 4 O, P shares a corner with 1 Ca. That count leaves out C.", "The strongest bonds, judged by their lengths, form chains, and the shortest contact between those is H–O at 1.60 Å. Between atoms other than H it is O–O at 2.60 Å.", "The formation energy is relative to fcc Ca, H₂ molecules, graphite, black P (measured enthalpies usually start from red P or else from white P, which lies higher) and O₂ molecules.", "The relaxed crystal is itself among the listed phases, and the Materials Project or the COD lists a sample in its space group.", "No moments survive from a start with parallel spins.", "The band gap is indirect, from the zone-boundary point k = (0.5, 0, −0.5) to Γ. The least direct gap lies at the zone-boundary point k = (0.5, 0, −0.5). Here k is in the reciprocal axes of the conventional cell."]}, "run_times": {"relaxation_and_ground_state": ["The learned potential PET-MAD, first guess at the structure, which DFT may not use (58 atoms): 31 s on 4 vCPUs (AMD EPYC).", "r²SCAN+rVV10 single point, 2 runs (58 atoms, 24 k-points, spin-polarised): 22 to 25 s each on 16 vCPUs (AMD EPYC).", "r²SCAN+rVV10 relaxation, 3 runs (58 atoms): from 35 s (72 k-points, 2 steps) to 56 s (24 k-points, 14 steps) on 16 vCPUs (AMD EPYC), summing to 2.2 min.", "r²SCAN+rVV10 single point with band energies, 2 runs (58 atoms, 24 k-points): 27 s (bands at 28 k-points) and 47 s (bands at 74 k-points) on 16 vCPUs (AMD EPYC).", "Together these used 69 vCPU-minutes."]}}